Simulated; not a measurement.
{"formula": "Ca3Pa2PuP6", "space_group": "C2/m", "property": "orbital make-up of the electronic states", "method": {"name": "r²SCAN, with Löwdin's projections of the states", "program": "our DFT code", "known_error": "In our tests on 61 crystals, our DFT code and VASP agreed within 0.05 eV on a centre and 1 point on a share nine times in ten, but another choice of orbitals often changes a share by 10 to 60% of itself, and typically moves a centre by 0.1 eV, or by 0.3 for an early metal's d and 0.7 for a metal's p."}, "notes": ["Our DFT code projects the states on free atoms' orbitals, made orthogonal by Löwdin's method, and our own script averages over energy, so counts and shares are approximate.", "A shell's centre is the mean energy of the middle 80% of its filled states, over all its element's atoms, and its marks are the means around their 10% and 90% points. Its count includes its share of the bonds, so a formally empty shell has one too.", "Energies are from the Fermi level, and states are counted down to −12 eV, or −17 for Pa 6d, Pu 6d and P 3p. A shell may have gaps between its marks, so its centre is a mean and needn't be a level. Weight in a distant band can pull a mark far out, and the centre too.", "In reality the 5f states of Pa and Pu are much changed by spin–orbit coupling and by correlation, which are left out, so their figures are only a rough guide.", "Densities of states are of both spins, and are converged to about 5%, except beside narrow peaks and in dips. Those at the Fermi level are averaged over about 0.1 eV, so beside a steep edge they take in its tail.", "The rest of the states lies in shells that aren't named, such as most elements' outer s, or in no orbital, as between the atoms. Most metals' empty p shells aren't projected on, so their neighbours' counts and shares take in part of that weight.", "The empty d shell of Ca is projected on for the shares, and not for the counts.", "The d shells of Ca, Pa and Pu are wide enough to take in part of the neighbours' states, so their weight in the filled states and at the Fermi level can be too high.", "The remaining notes are on the crystal's structure and ground state.", "Few compounds of Pa have been made, so a missing competing phase is likelier than usual.", "A partly filled 5f shell has several states in r²SCAN, and a calculation can end in one that is up to 0.1 eV per atom above the lowest, with another gap and another ranking of the magnetic orders. In our tests, r²SCAN's volumes for metals with moments on plutonium ran from 6% too small to 10% too large.", "The ground state's moments on plutonium are the spins alone, without the orbital moments that spin–orbit coupling brings. The real moments on plutonium, and their order, may be quite different, and in many such metals they vanish.", "DFT can miss strong correlation in the 5f bands of protactinium and plutonium, so the real states at the Fermi level may be quite different.", "r²SCAN can give a metal moments that are too large, or that the real one lacks, and can choose the wrong order."], "values": {"filled_shells": {"Pa 6d": {"electrons_per_atom": 3.0, "centre_eV": null, "lower_mark_eV": null, "upper_mark_eV": -1.8}, "Pa 5f": {"electrons_per_atom": 1.6, "centre_eV": -1.85, "lower_mark_eV": -3.8, "upper_mark_eV": -0.4}, "Pu 6d": {"electrons_per_atom": 2.3, "centre_eV": null, "lower_mark_eV": null, "upper_mark_eV": -1.5}, "Pu 5f": {"electrons_per_atom": 5.3, "centre_eV": -1.23, "lower_mark_eV": -2.3, "upper_mark_eV": -0.7}, "P 3p": {"electrons_per_atom": 4.0, "centre_eV": -2.64, "lower_mark_eV": -4.0, "upper_mark_eV": -1.7}}, "states_at_the_fermi_level_per_eV_per_atom": 0.56, "mean_states_per_eV_per_atom_in_ranges_from_the_fermi_level": {"−1.5 to 0 eV": 0.33, "−0.3 to 0 eV": 0.27, "0 to 0.3 eV": 1.23, "0 to 1.5 eV": 1.68}, "shares_at_the_fermi_level_percent": {"Pa 5f": 47, "Pu 5f": 14, "Ca 3d": 12, "Pa 6d": 12, "Pu 6d": 8, "P 3p": 3, "the rest": 3}, "states_at_the_fermi_level_per_eV_per_atom_of_its_element": {"Ca 3d": 0.27, "Pa 6d": 0.41, "Pa 5f": 1.57, "Pu 6d": 0.56, "Pu 5f": 0.91, "P 3p": 0.039}}, "structure": {"cell": {"a": 7.075, "b": 12.26, "c": 7.051, "beta": 109.58}, "sites": [["Ca", "2a", 0, 0, 0], ["Ca", "4g", 0, 0.3353, 0], ["Pa", "4h", 0, 0.167, 0.5], ["Pu", "2d", 0, 0.5, 0.5], ["P", "4i", 0.2337, 0, 0.7317], ["P", "8j", 0.2484, 0.3284, 0.7307]], "relaxed_in": "r²SCAN", "starting_structure": "a calculated one from the Alexandria database"}, "ground_state": {"method": "r²SCAN", "program": "our DFT code", "energy_above_hull_meV_per_atom": 18, "magnetic_order": "ferromagnetic"}, "notes_on_the_results": {"notes": ["Part of Pa 6d lies far down, among the s bands, which pull its lower mark down to −10.2 eV, and can pull its centre too, which comes out at −4.04 eV, so neither is given as a value.", "Part of Pu 6d lies far down, among the s bands, which pull its lower mark down to −10.1 eV, and can pull its centre too, which comes out at −4.05 eV, so neither is given as a value.", "Within 1.5 eV of the Fermi level the density of states, per eV and atom and averaged over about 0.1 eV, is highest (3.12) at +0.65 eV. It stays above half of that from +0.23 to +0.97 eV. Within 1.5 eV of the Fermi level it is lowest (0.012) at −0.45 eV."]}, "run_times": {"this_property": ["Our DFT code, r²SCAN single point with density of states, 2 runs (12 atoms, 6×6×6 k-mesh, 1,210-point k-mesh for the density of states, spin-polarised): 2.5 to 3.9 min each on 16 vCPUs (Intel Xeon).", "Of these, the runs added for the analysis of the shells (methods run: r²SCAN) used 62 vCPU-minutes.", "Of these, the runs added for the analysis of the Fermi level (methods run: r²SCAN) used 40 vCPU-minutes.", "A calculation may also rest on runs that weren't added for it."]}}